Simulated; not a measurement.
{"film": "Rh", "face": "Rh(111)", "precursor": "Rh(acac)3", "co_reactants": ["O2", "H2"], "abbreviations": {"Hacac": "acetylacetone (enol), C5H8O2", "acac": "acetylacetonate, C5H7O2"}, "about": "A calculated cycle of thermal atomic layer deposition (ALD), in growth on one face of the film itself, so it says nothing of nucleation on another material. Its values are calculated, and use a measurement only where they say so. The precursor and the process may never have been tried, and volatility wasn't calculated. * marks an adsorbed species, (g) a gas and (s) a solid. Formulas show which atoms are joined, and no multiple bonds.", "caveat": "In rev-vdW-DF2's tests of this slab with Cl, CO and an adatom, a finer k-mesh than the energies' moved an energy of adsorption by up to 0.01 eV (0.6%), a wider cell (where the site was the same) by 0.04 eV (2.1%), and more held layers by 0.06 eV (3.0%), where the percentages are of those energies' mean size. The clean slab has no moment in rev-vdW-DF2, but r²SCAN+rVV10 has a magnetic state that is 3 meV an atom lower, which isn't used.", "series": ["Thermal ALD on Rh(111) with O2 and then H2, in which the metal's precursor changes", "Thermal ALD on Rh(111) from Rh(acac)3, in which the co-reactant changes", "Thermal ALD from Rh(acac)3 and O2 and then H2, in which the film or its face changes"], "conditions": "Rh(acac)3 at 10 Pa for 2 s, then O2 at 100 Pa for 10 s, then H2 at 100 Pa for 10 s, each followed by 5 s in vacuum.", "method": {"slab": "The slab was cut from the crystal at rev-vdW-DF2's lattice (a = 3.811 Å), and is 6.6 Å thick, with its lowest 50% of atoms held.", "dft": "Plane-wave PAW DFT in our DFT code. Each adsorbed fragment and each step was calculated alone on a slab about 11 to 14 Å wide. Learned potentials proposed poses and paths, and rev-vdW-DF2 gave the structures and the adsorbates' harmonic vibrations. r²SCAN+rVV10, optB88-vdW and RPBE are single points on those. optB88-vdW is close kin to rev-vdW-DF2, so their agreement shows little. RPBE has no dispersion, and can leave a molecule unbound on those structures, which acts as a false barrier to its landing, so its kinetics means little for bulky precursors. r²SCAN+rVV10 would make this slab a magnet, so for states with a moment it ran without spin, and rev-vdW-DF2's change with spin was added. ", "network": "The steps were listed by rule: the loss of each ligand, the scissions of small fragments, chosen transfers of H and of ligands, and the ways to volatile products. A step outside that list may be faster. A metal complex or silane that any of our cycles doses is taken only in the pose in which it lands, even where a step makes it on the face. Some have a form that is lower by 0.2 to about 2 eV, so such a step can be far too slow. A larger ligand breaks down only by the one or two routes that a rough search with the learned potential PET-MAD found easiest, and takes H in one order. That choice matters: for one Ru precursor, adding other cycles' carbon fragments cut the growth 7 to 600 times, and the precursor's own deposition thousands of times.", "rates": "Harmonic transition-state theory, on the adsorbates' own modes less a saddle's lowest, with those under 50 cm⁻¹ raised to that, and ideal gases with their full entropy. There's no tunnelling, and equivalent paths count once. Diffusion and a molecule's landing in its adsorbed state are assumed to have no barrier. An atom joins or leaves a solid, with no barrier, as a bare adatom. On a flat face a lone one usually lies well above the solid, so the last ligand may leave more easily at a real step or island. A metal atom can also do so with one of the face's O, as at a kink, and in a further run with one halogen. Either can give etching, which may or may not be real. Where DFT's layers of a compound film's own elements, or of Al or Zn, gather into islands, atoms also pass straight between those and the solids, which can speed etching as well as growth, though a step's values are a lone adatom's. Other atoms first have to leave theirs.", "simulation": "Our own mean-field rate equations, with 15 sites a nm² and nothing fitted to measurements, ran from the clean face for up to 100 cycles. Residues can go on building up for thousands, so even a growth that isn't marked as still changing may later fall, or stop. By-products never return, one with a metal, Si or B but no C or H leaves no faster than its vapour pressure in that functional allows (where it isn't also a reactant, and the calculated solids and 100 Pa of O2 can make it up; RPBE's is often many powers of ten above the others', and can give false etching), and the face keeps its structure. In a cycle, residues stay on top and block the face, and a solid that their chemical potentials favour is only noted. The precursor was also run by itself, on the steps that all its cycles on this face share, and once more with its metal's carbides, nitrides, oxides and phosphides free to grow and one atomic layer of the film within reach. Any carbon of its own can also become graphite, with no barrier, in a third such run, and in no other. In those three its own O, and its N except on a nitride, are crowded as its other fragments are. No other solid has a surface of its own, so the model can miss the growth of an oxide that ends a real window. The cycles ended sooner only where they repeated exactly, or were very slow to integrate. Any others are marked as still changing if their deposit varied by over 5% plus 0.005 atoms a nm² in the last 30, unless they swing. A swing's mean can depend on the time steps. Bare foreign adatoms that are under 1e-20 a site name no solid, unless the face also holds islands of them, or bare carbon chains.", "crowding": "A fragment's binding weakens as in DFT's layers of it, or of one with the same two or more atoms other than H, and steeply beyond the densest, which a small cell can make too sharp for a large ligand. Any other, and NH3, is raised by the layer's spreading pressure times its van der Waals footprint, and if it's volatile by at most its binding. Any attraction in DFT's layers is left out, unless single atoms gather into islands. A gas with a calculated vapour pressure counts as volatile above 1e-4 Pa, a sharp switch that can itself start or stop the growth. Only this cycle's own layers lend their curves, so another cycle on this face may crowd the same fragment differently. A molecule that may lie on top of the layer takes almost no room, so one that evaporates slowly can pile up past a layer. A metal complex's saddle is raised as its reactants are, and any other by the mean of its two sides. There are no hydrogen bonds between unlike species, so NH3 and H2O are hindered too much. In 5678 of our rev-vdW-DF2 calculations of a fragment or a saddle in a layer of another, made after this rule was chosen, the mean rise was 0.52 eV, and 0.80 eV by this rule, whose mean error was 0.50 eV (77% of the rises' mean size). 40% of those layers were of O, CO, Cl or F, and 75% on pure metals. A full layer can jam, since a step's products need their whole size in it, which can give a false lack of growth. Growth can be very sensitive to those sizes: making one residue 7% smaller cut one cycle's a hundredfold, and giving fragments that differ only in H their own sizes, in place of one, moved some onsets by over 200 K, in several functionals alike. The model also assumes that H crowds only H, that bare metal atoms crowd only each other, that a co-reactant's own O, N, halogen, Si, B, Al or Zn species crowd only each other (but for O beside a halide or oxide precursor), and that all the rest crowd each other. In DFT's layers those groups do crowd each other. The assumption stands in for a real layer's defects and for reactions on top of it, so the groups' amounts can add up to more than a real face holds. One further run has a single group. Where a layer was calculated in two cells, and its lone fragment binds more strongly in the wider one than in the narrower, that gain is left out, as is any smaller repulsion."}, "checks_against_measurements": ["This model missed our pass mark against published processes (70% of each outcome right, and temperatures within 50 K, better than guessing their median and 75% in order). So did an earlier version, whose cases guided its changes. It ran at its own doses, on flat faces, and is fitted to no case, but wasn't built blind to any. Growth counted, self-limited or not, at any temperature that the paper tried, unless one foreign solid stayed favoured. The figures are rev-vdW-DF2's. Its new cases are too few for a pass. Of 6 processes that grew the metal, it grew it in 3, but all of those are just old cases with one more dose. In 6 that grew an oxide or a nitride, it grew no metal, but nothing else either. For 7 precursors, its temperatures of decomposition were a mean 219 K from the published ones (42% of the absolute temperature; +162 K with its sign), or 120 K (23%; +40 K) if their carbon can become graphite, against 85 K for guessing their median. Many of the published ones are only upper bounds, and one is disputed. On the old cases, which are no test of the changes, it grew the metal in 19 of the 24 that did (RPBE in 4, and rev-vdW-DF2 in 2 if every adsorbate crowds every other), and wrongly in 3 of the 11 that didn't. It was off by 78 K (16%; +58 K) in 18 lowest reported temperatures of growth, against 47 K for guessing, and by 267 K (50%; +255 K) in 8 of decomposition, or 126 K (24%; +37 K) with graphite, against 86 K. Temperatures outside 50 to 650 °C count as those ends, and without graphite 9 of the 15 precursors didn't decompose below 650 °C. Most of the processes that grew the metal burn the ligands of Ru, Rh or Ir, and none confirms the model's growth from a chloride, or of a silicide or an aluminide.", "Against the tabulated enthalpies of 26 whole reactions of 12 precursors (halides, carbonyls and RuO₄), for each molecule of precursor, the mean absolute error was 1.57 eV (47% of the mean size) in rev-vdW-DF2, 1.59 (47%) in r²SCAN+rVV10, 1.94 (57%) in optB88-vdW and 1.76 (52%) in RPBE. Every one was too far uphill in every method, so the methods' spread doesn't show this error. VASP repeated three of them in all but RPBE, and was a further 0.05 to 0.36 eV uphill (2% to 13% of the error). In rev-vdW-DF2, 93 differences between them of over 0.3 eV (5.1 on average) were 15% off, and 95% had the right sign. So rev-vdW-DF2 missed our pass mark (0.5 eV and 15%). For 3 that burn two precursors' ligands, the mean absolute error was 5.53 eV (8.9% of the mean size) in rev-vdW-DF2, 4.46 (7.1%) in r²SCAN+rVV10, 5.67 (9.1%) in optB88-vdW and 4.88 (7.8%) in RPBE. So rev-vdW-DF2 missed our pass mark (the same).", "Against 15 barriers of small molecules on Ru, Rh, Ir and NiAl, derived from measurements (three are those of functionals that match molecular beams, one of them RPBE), the mean absolute error was 0.41 eV (46% of the mean size) in rev-vdW-DF2, 0.50 (55%) in r²SCAN+rVV10, 0.35 (39%) in optB88-vdW and 0.16 (18%) in RPBE. On average rev-vdW-DF2 put the 7 from the gas 0.56 eV (77%) too low, the 5 splittings on the surface 0.29 eV (31%) too low and the 3 recombinations 0.28 eV (22%) too high. In rev-vdW-DF2, 29 differences between them of over 0.2 eV (0.87 on average) were 58% off, and 86% had the right sign. So rev-vdW-DF2 missed our pass mark (0.2 eV and 25%, with differences under 50% off and 85% right in sign). RPBE met it. Trends between faces are barely tested. No measured case had a halogen, a precursor or a large ligand, or was on Mo or a silicide.", "Against 9 binding energies of H, O and small molecules on Ru, Rh and Ir, derived from measurements, the mean absolute error was 0.33 eV (29% of the mean size) in rev-vdW-DF2, 0.49 (43%) in r²SCAN+rVV10, 0.33 (29%) in optB88-vdW and 0.29 (25%) in RPBE. In rev-vdW-DF2, all of them were too strong. RPBE's error is mostly that of NH₃ and two alkanes, which it binds too weakly or not at all. In rev-vdW-DF2, 7 differences between them of over 0.2 eV (0.61 on average) were 25% off, and 100% had the right sign. So rev-vdW-DF2 missed our pass mark (0.2 eV and 25%, with differences under 50% off and 85% right in sign). Trends between faces are barely tested. No measured case had a halogen, a precursor or a large ligand, or was on Mo or a compound."], "this_network": {"fragments": 64, "steps": {"with a saddle": 121, "with an estimated top": 4, "left out for want of a value": 2}, "layers": 11, "left_out": ["Rh(acac)3* + O* → Rh(acac)2* + CH3C(O)2CHC(CH3)O*", "CH2* + O* → CH* + OH*"]}, "how_steps_are_given": "Each functional's list is the reaction energy and the barrier (electronic, in eV), and log10 of the rate constant per second at 200, 300 and 400 °C. All are for the bare face, and count from reactants that lie apart, so crowding changes them. A rate is the constant times each reactant's coverage, and a landing's is for one site at its dose's pressure. The bonds and the prefactor are rev-vdW-DF2's, and the prefactor goes with the electronic barrier at 300 °C. The lists of fastest steps rank only scissions, chosen transfers and desorption, and not additions or most other reverse steps, which may be faster.", "cycle": {"simulation": "rev-vdW-DF2's at 275 °C", "outcome": "self-limited growth", "its last cycle's balance for each Rh atom, to two figures, without traces but with side reactions, which an endless supply of gas can make huge": "Rh(acac)3(g) + 8.2 H2(g) + 18 O2(g) → Rh(s) + 9 CO2(g) + 6 CO(g) + 19 H2O(g)", "route": "One closed route along that cycle's net flows, for one unit of Rh. Others run beside it, so its net reaction needn't be the balance. On balance this route takes up no H2.", "net": {"reaction": "Rh(acac)3(g) + 57/4 O2(g) → Rh(s) + 9 CO2(g) + 6 CO(g) + 21/2 H2O(g)", "electronic energy, and free energy at 200, 300 and 400 °C with each gas at 1 bar, in eV": {"rev-vdW-DF2": [-51.48, -59.01, -60.52, -62.03], "r²SCAN+rVV10": [-50.09, -57.62, -59.13, -60.64], "optB88-vdW": [-51.47, -58.99, -60.51, -62.01], "RPBE": [-52.45, -59.98, -61.49, -63.0]}, "agreement": "The functionals agree on the sign at 300 °C, where they differ by up to 2.36 eV, or 4% of its mean size.", "by_other_methods": {"about": "Enthalpy at 298 K, partly from measurement. The gases and the solid's free atoms are in each method, in Gaussians, with rev-vdW-DF2's vibrations. The atoms condense by their elements' measured enthalpies of sublimation (CRC Handbook, 2000), and a compound forms from its elements in rev-vdW-DF2. It has no spin–orbit coupling, whose lowering of a heavy atom would put deposition further downhill. No rate or simulation uses it. Against the tabulated enthalpies of 12 reductions of gaseous halides and oxides by H₂, the mean absolute error was 0.46 eV (20% of the mean size) in ωB97M-V, 0.55 (23%) in ωB97M(2) and 0.35 (15%) in CCSD(T). So ωB97M-V missed our pass mark (0.5 eV and 15%). On the 26 reactions by which the slabs' methods were checked, the mean absolute error was 0.72 eV (21% of the mean size) in ωB97M-V, 0.85 (25%) in ωB97M(2) and 0.32 (9.4%) in CCSD(T). On the 3 that burn ligands, the mean absolute error was 1.68 eV (2.7% of the mean size) in ωB97M-V, 1.68 (2.7%) in ωB97M(2) and 0.32 (2.1%) in CCSD(T) (on the 1 that gave a value). No scored case had Rh or Ir.", "enthalpy_at_25_°C_eV": {"ωB97M-V": -57.26, "ωB97M(2)": -57.24}}}, "doses": [{"dose": "Rh(acac)3", "sum": "Rh(acac)3(g) → Rh(s) + 6 CO(g) + 15/2 H2(g) + 6 CH* + 3 C*", "steps": [{"step": "Rh(acac)3(g) → Rh(acac)3*", "rev-vdW-DF2": [-2.44, 0.0, 3.6, 3.6, 3.5], "r²SCAN+rVV10": [-3.27, 0.0, 3.6, 3.6, 3.5], "optB88-vdW": [-2.52, 0.0, 3.6, 3.6, 3.5], "RPBE": [1.55, 1.55, -21.9, -19.1, -17.1]}, {"step": "Rh(acac)3* → Rh(CH3C(O)CHC(CH2)O)(acac)2* + H*", "rev-vdW-DF2": [-1.2, 0.39, 10.1, 10.6, 10.9], "r²SCAN+rVV10": [-1.55, 0.33, 10.7, 11.1, 11.4], "optB88-vdW": [-1.04, 0.5, 8.9, 9.6, 10.1], "RPBE": [0.23, 0.5, 8.9, 9.6, 10.1], "bonds_at_the_saddle": "C–H 1.39 Å", "log10_prefactor": 14.0}, {"step": "Rh(CH3C(O)CHC(CH2)O)(acac)2* → Rh(acac)2* + CH3C(O)CHC(CH2)O*", "rev-vdW-DF2": [-0.39, 0.96, 4.5, 6.2, 7.5], "r²SCAN+rVV10": [-0.4, 1.09, 3.1, 5.1, 6.5], "optB88-vdW": [-0.33, 0.92, 5.0, 6.6, 7.8], "RPBE": [-0.82, 0.56, 8.7, 9.8, 10.5], "bonds_at_the_saddle": "Rh–O 2.72 Å", "log10_prefactor": 14.7}, {"step": "Rh(acac)2* → Rh(CH3C(O)CHC(CH2)O)(acac)* + H*", "rev-vdW-DF2": [-0.42, 0.42, 10.5, 11.1, 11.5], "r²SCAN+rVV10": [-0.53, 0.39, 10.7, 11.3, 11.7], "optB88-vdW": [-0.36, 0.47, 9.9, 10.6, 11.1], "RPBE": [-0.28, 0.41, 10.6, 11.2, 11.6], "bonds_at_the_saddle": "C–H 1.41 Å", "log10_prefactor": 14.8}, {"step": "Rh(CH3C(O)CHC(CH2)O)(acac)* → Rh(acac)* + CH3C(O)CHC(CH2)O*", "note": "Its top is the highest of several saddles.", "rev-vdW-DF2": [0.93, 1.29, 0.2, 2.7, 4.3], "r²SCAN+rVV10": [1.1, 1.36, -0.5, 2.1, 3.8], "optB88-vdW": [0.89, 1.26, 0.6, 2.9, 4.6], "RPBE": [0.27, 1.07, 2.7, 4.7, 6.0], "bonds_at_the_saddle": "Rh–O 2.47 Å", "log10_prefactor": 14.0}, {"step": "Rh(acac)* → Rh(CH3C(O)CHC(CH2)O)* + H*", "rev-vdW-DF2": [-0.53, 0.35, 9.9, 10.3, 10.6], "r²SCAN+rVV10": [-0.7, 0.29, 10.5, 10.8, 11.0], "optB88-vdW": [-0.42, 0.46, 8.8, 9.4, 9.8], "RPBE": [-0.15, 0.61, 7.1, 8.0, 8.7], "bonds_at_the_saddle": "C–H 1.40 Å", "log10_prefactor": 13.4}, {"step": "Rh(CH3C(O)CHC(CH2)O)* → Rh* + CH3C(O)CHC(CH2)O*", "rev-vdW-DF2": [0.39, 0.71, 5.3, 6.6, 7.6], "r²SCAN+rVV10": [0.37, 0.68, 5.6, 6.9, 7.8], "optB88-vdW": [0.41, 0.71, 5.3, 6.6, 7.6], "RPBE": [0.4, 0.77, 4.7, 6.2, 7.2], "bonds_at_the_saddle": "Rh–O 2.38 Å", "log10_prefactor": 12.9}, {"step": "CH3C(O)CHC(CH2)O* → CH2C(O)CHC(CH2)O* + H*", "times": "3", "rev-vdW-DF2": [-0.4, 0.26, 10.7, 10.9, 11.1], "r²SCAN+rVV10": [-0.52, 0.2, 11.3, 11.4, 11.6], "optB88-vdW": [-0.29, 0.39, 9.3, 9.8, 10.2], "RPBE": [-0.12, 0.52, 7.9, 8.7, 9.2], "bonds_at_the_saddle": "C–H 1.44 Å", "log10_prefactor": 13.2}, {"step": "CH2C(O)CHC(CH2)O* → CH2C(O)CHC(CH)O* + H*", "times": "3", "rev-vdW-DF2": [0.54, 1.13, 3.2, 5.1, 6.4], "r²SCAN+rVV10": [0.63, 1.24, 2.0, 4.1, 5.5], "optB88-vdW": [0.62, 1.2, 2.4, 4.4, 5.8], "RPBE": [0.38, 0.99, 4.7, 6.3, 7.4], "bonds_at_the_saddle": "C–H 1.58 Å", "log10_prefactor": 15.0}, {"step": "CH2C(O)CHC(CH)O* → CH2C(O)CHCO* + CH*", "times": "3", "rev-vdW-DF2": [-0.68, 0.52, 7.8, 8.7, 9.4], "r²SCAN+rVV10": [-0.86, 0.52, 7.8, 8.7, 9.4], "optB88-vdW": [-0.59, 0.6, 7.0, 8.1, 8.8], "RPBE": [-0.45, 0.65, 6.4, 7.6, 8.4], "bonds_at_the_saddle": "C–C 1.82 Å", "log10_prefactor": 13.3}, {"step": "CH2C(O)CHCO* → CH2C(CH)O* + CO*", "times": "3", "rev-vdW-DF2": [-0.26, 0.82, 5.4, 6.9, 7.9], "r²SCAN+rVV10": [-0.28, 0.91, 4.4, 6.1, 7.3], "optB88-vdW": [-0.23, 0.81, 5.5, 7.0, 8.0], "RPBE": [-0.44, 0.6, 7.7, 8.8, 9.6], "bonds_at_the_saddle": "C–C 1.83 Å", "log10_prefactor": 14.1}, {"step": "CH2C(CH)O* → CH2C(C)O* + H*", "times": "3", "rev-vdW-DF2": [-0.1, 0.45, 10.3, 10.9, 11.4], "r²SCAN+rVV10": [-0.17, 0.56, 9.1, 10.0, 10.6], "optB88-vdW": [-0.02, 0.47, 10.1, 10.8, 11.3], "RPBE": [-0.04, 0.23, 12.6, 12.9, 13.1], "bonds_at_the_saddle": "C–H 1.55 Å", "log10_prefactor": 14.9}, {"step": "CH2C(C)O* → CH2CO* + C*", "times": "3", "rev-vdW-DF2": [-0.29, 0.55, 8.4, 9.3, 10.0], "r²SCAN+rVV10": [-0.39, 0.65, 7.3, 8.5, 9.3], "optB88-vdW": [-0.27, 0.54, 8.5, 9.4, 10.1], "RPBE": [-0.27, 0.39, 10.1, 10.8, 11.2], "bonds_at_the_saddle": "C–C 1.99 Å", "log10_prefactor": 14.2}, {"step": "CH2CO* → CHCO* + H*", "times": "3", "rev-vdW-DF2": [-0.17, 0.5, 9.6, 10.3, 10.8], "r²SCAN+rVV10": [-0.14, 0.56, 8.9, 9.7, 10.3], "optB88-vdW": [-0.12, 0.55, 9.0, 9.8, 10.4], "RPBE": [-0.26, 0.4, 10.6, 11.2, 11.6], "bonds_at_the_saddle": "C–H 1.54 Å", "log10_prefactor": 14.7}, {"step": "CHCO* → CO* + CH*", "times": "3", "rev-vdW-DF2": [-1.19, 0.24, 11.0, 11.4, 11.7], "r²SCAN+rVV10": [-1.33, 0.2, 11.4, 11.8, 12.0], "optB88-vdW": [-1.13, 0.32, 10.1, 10.7, 11.0], "RPBE": [-1.11, 0.31, 10.2, 10.8, 11.1], "bonds_at_the_saddle": "C–C 1.59 Å", "log10_prefactor": 13.5}, {"step": "CO* → CO(g)", "times": "6", "rev-vdW-DF2": [2.1, 2.1, -5.7, -1.9, 0.7], "r²SCAN+rVV10": [2.3, 2.3, -7.8, -3.7, -0.8], "optB88-vdW": [2.0, 2.0, -4.6, -1.0, 1.5], "RPBE": [1.58, 1.58, -0.2, 2.7, 4.6], "log10_prefactor": 16.6}, {"step": "2 H* → H2*, with no saddle by assumption", "times": "15/2", "note": "Many starts of H2* fell apart as they relaxed on the learned potential PET-MAD, so the simulation lets it split and rejoin with no saddle, beside any path that has one. DFT didn't test that.", "reaction_energy_eV": {"rev-vdW-DF2": 0.57, "r²SCAN+rVV10": 0.62, "optB88-vdW": 0.53, "RPBE": 0.53}}, {"step": "H2* → H2(g)", "times": "15/2", "rev-vdW-DF2": [0.47, 0.47, 9.4, 10.2, 10.7], "r²SCAN+rVV10": [0.65, 0.65, 7.4, 8.6, 9.3], "optB88-vdW": [0.39, 0.39, 10.3, 10.9, 11.3], "RPBE": [0.22, 0.22, 12.0, 12.3, 12.6], "log10_prefactor": 14.3}, {"step": "Rh* → Rh(s)", "reaction_energy_eV": {"rev-vdW-DF2": -1.55, "r²SCAN+rVV10": -1.62, "optB88-vdW": -1.47, "RPBE": -1.36}}]}, {"dose": "O2", "sum": "57/4 O2(g) + 6 CH* + 3 C* → 9 CO2(g) + 3 H2O(g) + 15/2 O*", "steps": [{"step": "O2(g) → O2*", "times": "57/4", "rev-vdW-DF2": [-1.7, 0.0, 5.2, 5.1, 5.1], "r²SCAN+rVV10": [-1.71, 0.0, 5.2, 5.1, 5.1], "optB88-vdW": [-1.73, 0.0, 5.2, 5.1, 5.1], "RPBE": [-0.92, 0.0, 5.2, 5.1, 5.1]}, {"step": "O2* → 2 O*", "times": "57/4", "rev-vdW-DF2": [-2.72, 0.09, 12.3, 12.4, 12.5], "r²SCAN+rVV10": [-2.93, 0.15, 11.6, 11.9, 12.0], "optB88-vdW": [-2.72, 0.08, 12.4, 12.5, 12.6], "RPBE": [-2.58, 0.11, 12.0, 12.2, 12.3], "bonds_at_the_saddle": "O–O 1.65 Å", "log10_prefactor": 13.2}, {"step": "CH* + O* → HCO*", "times": "6", "rev-vdW-DF2": [0.4, 1.68, -4.6, -1.5, 0.7], "r²SCAN+rVV10": [0.52, 1.84, -6.3, -2.9, -0.4], "optB88-vdW": [0.36, 1.69, -4.6, -1.5, 0.7], "RPBE": [0.28, 1.66, -4.4, -1.3, 0.9], "bonds_at_the_saddle": "C–O 1.81 Å", "log10_prefactor": 13.3}, {"step": "HCO* → CO* + H*", "times": "6", "rev-vdW-DF2": [-1.08, 0.34, 10.3, 10.8, 11.2], "r²SCAN+rVV10": [-1.15, 0.31, 10.7, 11.2, 11.5], "optB88-vdW": [-1.01, 0.39, 9.8, 10.4, 10.9], "RPBE": [-1.15, 0.35, 10.2, 10.8, 11.2], "bonds_at_the_saddle": "C–H 1.19 Å", "log10_prefactor": 13.9}, {"step": "C* + O* → CO*", "times": "3", "rev-vdW-DF2": [-0.96, 1.84, -6.1, -2.7, -0.3], "r²SCAN+rVV10": [-0.79, 2.03, -8.2, -4.4, -1.8], "optB88-vdW": [-1.0, 1.84, -6.1, -2.7, -0.3], "RPBE": [-1.24, 1.8, -5.7, -2.4, 0.0], "bonds_at_the_saddle": "C–O 1.86 Å", "log10_prefactor": 13.5}, {"step": "CO* + O* → CO2*", "times": "9", "rev-vdW-DF2": [0.95, 1.43, -2.1, 0.6, 2.5], "r²SCAN+rVV10": [1.12, 1.54, -3.2, -0.3, 1.7], "optB88-vdW": [0.86, 1.39, -1.6, 1.0, 2.9], "RPBE": [0.38, 1.36, -1.2, 1.3, 3.1], "bonds_at_the_saddle": "O–C 1.78 Å", "log10_prefactor": 13.2}, {"step": "CO2* → CO2(g)", "times": "9", "rev-vdW-DF2": [0.17, 0.17, 12.3, 12.4, 12.5], "r²SCAN+rVV10": [0.27, 0.27, 11.3, 11.6, 11.8], "optB88-vdW": [0.23, 0.23, 11.7, 11.9, 12.1], "RPBE": [-0.11, 0.0, 13.0, 13.1, 13.1], "log10_prefactor": 14.0}, {"step": "H* + O* → OH*", "times": "6", "rev-vdW-DF2": [0.29, 1.29, 0.6, 2.9, 4.5], "r²SCAN+rVV10": [0.29, 1.4, -0.6, 1.9, 3.7], "optB88-vdW": [0.25, 1.3, 0.4, 2.8, 4.4], "RPBE": [0.3, 1.27, 0.8, 3.1, 4.7], "bonds_at_the_saddle": "O–H 1.36 Å", "log10_prefactor": 14.2}, {"step": "2 OH* → H2O* + O*", "times": "3", "rev-vdW-DF2": [-0.26, 0.11, 12.1, 12.2, 12.2], "r²SCAN+rVV10": [-0.11, 0.26, 10.5, 10.9, 11.1], "optB88-vdW": [-0.26, 0.11, 12.1, 12.2, 12.2], "RPBE": [-0.53, 0.0, 13.0, 13.1, 13.1], "bonds_at_the_saddle": "O–H 1.32 Å, H–O 1.14 Å", "log10_prefactor": 13.2}, {"step": "H2O* → H2O(g)", "times": "3", "rev-vdW-DF2": [0.5, 0.5, 10.1, 10.8, 11.3], "r²SCAN+rVV10": [0.64, 0.64, 8.6, 9.6, 10.2], "optB88-vdW": [0.51, 0.51, 10.0, 10.7, 11.2], "RPBE": [0.08, 0.08, 13.0, 13.1, 13.1], "log10_prefactor": 15.2}]}, {"dose": "H2", "sum": "15/2 H2(g) + 15/2 O* → 15/2 H2O(g)", "steps": [{"step": "H2(g) → H2*", "times": "15/2", "rev-vdW-DF2": [-0.47, 0.0, 5.8, 5.7, 5.7], "r²SCAN+rVV10": [-0.65, 0.0, 5.8, 5.7, 5.7], "optB88-vdW": [-0.39, 0.0, 5.8, 5.7, 5.7], "RPBE": [-0.22, 0.0, 5.8, 5.7, 5.7]}, {"step": "H2* → 2 H*", "times": "15/2", "rev-vdW-DF2": [-0.57, 0.02, 13.0, 13.1, 13.1], "r²SCAN+rVV10": [-0.62, 0.01, 13.0, 13.1, 13.1], "optB88-vdW": [-0.53, 0.04, 13.0, 13.1, 13.1], "RPBE": [-0.53, 0.03, 13.0, 13.1, 13.1], "bonds_at_the_saddle": "H–H 1.17 Å", "log10_prefactor": 13.3}, {"step": "H* + O* → OH*", "times": "15", "values": "as above"}, {"step": "2 OH* → H2O* + O*", "times": "15/2", "values": "as above"}, {"step": "H2O* → H2O(g)", "times": "15/2", "values": "as above"}]}]}, "competing_reactions": {"fastest_steps_of_each_reactant_and_ligand": {"Rh(acac)3*": [{"step": "Rh(acac)3* → Rh(CH3C(O)CHC(CH2)O)(acac)2* + H*", "values": "as above"}, {"step": "Rh(acac)3* → Rh(acac)2* + acac*", "note": "Its top isn't a converged saddle, but is held where a learned potential's was.", "rev-vdW-DF2": [-1.3, 0.82, 5.0, 6.5, 7.5], "r²SCAN+rVV10": [-1.54, 0.94, 3.7, 5.4, 6.6], "optB88-vdW": [-1.12, 0.77, 5.5, 6.9, 7.9], "RPBE": [-0.33, 0.83, 4.8, 6.4, 7.4], "log10_prefactor": 13.7}, {"step": "Rh(acac)3* + O* → Rh(CH3C(O)CHC(CH2)O)(acac)2* + OH*", "rev-vdW-DF2": [-0.91, 1.03, 3.2, 4.9, 6.2], "r²SCAN+rVV10": [-1.26, 1.04, 3.1, 4.8, 6.1], "optB88-vdW": [-0.79, 1.04, 3.2, 4.9, 6.1], "RPBE": [0.53, 0.99, 3.7, 5.3, 6.5], "bonds_at_the_saddle": "C–H 1.39 Å, H–O 1.19 Å", "log10_prefactor": 14.0}, {"step": "Rh(acac)3* → Rh(acac)3(g)", "rev-vdW-DF2": [2.44, 2.44, -4.0, 0.6, 3.9], "r²SCAN+rVV10": [3.27, 3.27, -12.9, -6.7, -2.4], "optB88-vdW": [2.52, 2.52, -4.8, 0.0, 3.3], "RPBE": [-1.55, 0.0, 13.0, 13.1, 13.1], "log10_prefactor": 22.1}], "O2*": [{"step": "O2* → 2 O*", "values": "as above"}, {"step": "O2* → O2(g)", "rev-vdW-DF2": [1.7, 1.7, -1.0, 2.1, 4.2], "r²SCAN+rVV10": [1.71, 1.71, -1.1, 2.0, 4.1], "optB88-vdW": [1.73, 1.73, -1.3, 1.8, 3.9], "RPBE": [0.92, 0.92, 7.3, 8.9, 10.0], "log10_prefactor": 17.0}], "H2*": [{"step": "H2* → 2 H*", "values": "as above"}, {"step": "H2* → H2(g)", "values": "as above"}], "acac*": [{"step": "acac* → CH3C(O)CHC(CH2)O* + H*", "rev-vdW-DF2": [-0.29, 0.39, 10.5, 11.1, 11.4], "r²SCAN+rVV10": [-0.41, 0.32, 11.2, 11.6, 11.9], "optB88-vdW": [-0.25, 0.46, 9.8, 10.4, 10.9], "RPBE": [-0.26, 0.43, 10.1, 10.7, 11.2], "bonds_at_the_saddle": "C–H 1.42 Å", "log10_prefactor": 14.5}, {"step": "acac* + O* → CH3C(O)CHC(CH2)O* + OH*", "rev-vdW-DF2": [0.0, 1.11, 3.2, 5.0, 6.3], "r²SCAN+rVV10": [-0.12, 1.1, 3.3, 5.1, 6.4], "optB88-vdW": [0.01, 1.17, 2.5, 4.4, 5.8], "RPBE": [0.04, 1.17, 2.6, 4.5, 5.9], "bonds_at_the_saddle": "C–H 1.43 Å, H–O 1.35 Å", "log10_prefactor": 14.8}]}, "the_precursor_alone": {"about": "One dose and purge of the precursor on the clean face at 400 °C, in rev-vdW-DF2's simulation.", "gases_given_off_less_taken_up_per_nm2": {"H2(g)": 6.1, "CO(g)": 3.5, "Rh(acac)3(g)": -0.58}, "left_on_each_nm2": {"C*": 4.0, "C2*": 0.59}, "one_of_its_routes": "Rh(acac)3(g) → Rh(s) + 6 CO(g) + 21/2 H2(g) + 9 C*", "steps": [{"step": "Rh(acac)3(g) → Rh(acac)3*", "values": "as above"}, {"step": "Rh(acac)3* → Rh(CH3C(O)CHC(CH2)O)(acac)2* + H*", "values": "as above"}, {"step": "Rh(CH3C(O)CHC(CH2)O)(acac)2* → Rh(acac)2* + CH3C(O)CHC(CH2)O*", "values": "as above"}, {"step": "Rh(acac)2* → Rh(CH3C(O)CHC(CH2)O)(acac)* + H*", "values": "as above"}, {"step": "Rh(CH3C(O)CHC(CH2)O)(acac)* → Rh(acac)* + CH3C(O)CHC(CH2)O*", "values": "as above"}, {"step": "Rh(acac)* → Rh(CH3C(O)CHC(CH2)O)* + H*", "values": "as above"}, {"step": "Rh(CH3C(O)CHC(CH2)O)* → Rh* + CH3C(O)CHC(CH2)O*", "values": "as above"}, {"step": "CH3C(O)CHC(CH2)O* → CH2C(O)CHC(CH2)O* + H*", "times": "3", "values": "as above"}, {"step": "CH2C(O)CHC(CH2)O* → CH2C(O)CHC(CH)O* + H*", "times": "3", "values": "as above"}, {"step": "CH2C(O)CHC(CH)O* → CH2C(O)CHCO* + CH*", "times": "3", "values": "as above"}, {"step": "CH2C(O)CHCO* → CH2C(CH)O* + CO*", "times": "3", "values": "as above"}, {"step": "CH2C(CH)O* → CH2C(C)O* + H*", "times": "3", "values": "as above"}, {"step": "CH2C(C)O* → CH2CO* + C*", "times": "3", "values": "as above"}, {"step": "CH2CO* → CHCO* + H*", "times": "3", "values": "as above"}, {"step": "CHCO* → CO* + CH*", "times": "3", "values": "as above"}, {"step": "CO* → CO(g)", "times": "6", "values": "as above"}, {"step": "CH* → C* + H*", "times": "6", "rev-vdW-DF2": [0.28, 1.03, 3.5, 5.2, 6.4], "r²SCAN+rVV10": [0.17, 0.98, 3.9, 5.6, 6.8], "optB88-vdW": [0.35, 1.09, 2.8, 4.6, 5.9], "RPBE": [0.37, 1.1, 2.7, 4.5, 5.9], "bonds_at_the_saddle": "C–H 1.61 Å", "log10_prefactor": 14.2}, {"step": "2 H* → H2*, with no saddle by assumption", "times": "21/2", "values": "as above"}, {"step": "H2* → H2(g)", "times": "21/2", "values": "as above"}, {"step": "Rh* → Rh(s)", "values": "as above"}]}, "by_thermodynamics": {"about": "Each reactant's most favourable overall reaction by itself or with the film, whatever its rate, among the calculated solids and this network's gases, by rev-vdW-DF2's free energy at 300 °C.", "Rh(acac)3": {"reaction": "Rh(acac)3(g) → Rh(s) + 27/4 C(s) + 3 CO2(g) + 21/4 CH4(g)", "electronic energy, and free energy at 200, 300 and 400 °C with each gas at 1 bar, in eV": {"rev-vdW-DF2": [-4.12, -9.22, -10.18, -11.11], "r²SCAN+rVV10": [-3.84, -8.94, -9.89, -10.83], "optB88-vdW": [-4.01, -9.11, -10.07, -11.0], "RPBE": [-4.95, -10.05, -11.01, -11.94]}, "agreement": "The functionals agree on the sign at 300 °C, where they differ by up to 1.12 eV, or 11% of its mean size."}, "O2": {"reaction": "Rh(s) + O2(g) → RhO2(s)", "electronic energy, and free energy at 200, 300 and 400 °C with each gas at 1 bar, in eV": {"rev-vdW-DF2": [-2.83, -1.84, -1.65, -1.45], "r²SCAN+rVV10": [-3.03, -2.04, -1.85, -1.66], "optB88-vdW": [-3.05, -2.07, -1.87, -1.68], "RPBE": [-1.83, -0.85, -0.65, -0.46]}, "agreement": "The functionals agree on the sign at 300 °C, where they differ by up to 1.22 eV, or 81% of its mean size."}, "H2": "none"}, "decomposition_in_the_gas": {"method": "Single points in Gaussian bases in our DFT code, on PBE0-D3(BJ) structures, for the single steps that a search with the learned potential OrbMol-v2 found likeliest. Saddles have transition-state theory's rates, and bonds that break without one a ceiling, from rejoining at every collision. The rates are for 10 Pa of the vapour in 100 Pa of N2, and are forward ones alone, so less is lost where the products rejoin. Surfaces, chains and routes of several steps aren't counted, and can be far faster. Against 5 measured rates of silanes' and aluminium alkyls' eliminations at high pressure, the rates were off by a mean factor of 18.1 in ωB97M-V, 19.8 in PBE0-D3(BJ) and 86.0 in r²SCAN-D4. As free-energy barriers, in ωB97M-V, 8 differences between them of over 0.2 eV (0.68 on average) were 29% off, and 100% had the right sign. So ωB97M-V missed our pass mark (tenfold, with differences under 50% off and 85% right in sign). No transition metal's rate was checked, nor the slowing at low pressure. These rates aren't in the simulation.", "Rh(acac)3": {"fastest_at_400_°C": "Rh(acac)3 → Rh(acac)2 + acac", "log10 of a ceiling on the calculated channels' forward rate per second at 200, 300 and 400 °C": {"ωB97M-V": [-8.3, -3.0, 0.8], "PBE0-D3(BJ)": [-8.3, -2.9, 0.8], "r²SCAN-D4": [-11.1, -5.8, -1.7], "ωB97M(2)": [-11.8, -5.9, -1.7]}}, "O2": {"fastest_at_400_°C": "O2 → 2 O", "log10 of a ceiling on the calculated channels' forward rate per second at 200, 300 and 400 °C": {"ωB97M-V": [-48.3, -38.7, -32.0], "PBE0-D3(BJ)": [-49.1, -39.4, -32.5], "r²SCAN-D4": [-51.4, -41.2, -34.1], "ωB97M(2)": [-47.9, -38.4, -31.7], "CCSD(T)": [-45.8, -36.6, -30.2]}}, "H2": {"fastest_at_400_°C": "H2 → 2 H", "log10 of a ceiling on the calculated channels' forward rate per second at 200, 300 and 400 °C": {"ωB97M-V": [-39.8, -31.6, -25.8], "PBE0-D3(BJ)": [-38.0, -30.1, -24.5], "r²SCAN-D4": [-39.4, -31.3, -25.6], "ωB97M(2)": [-39.8, -31.6, -25.8], "CCSD(T)": [-40.2, -31.9, -26.1]}}}}, "simulated_growth": {"about": "Simulated every 25 °C. Growth is the metal's atoms a nm² in the last cycle, and counts from 0.15. It's unlimited, as in chemical vapour deposition, if it's over 30 or if a dose of the precursor by itself still deposits over a quarter as much after 200 to 1,900 s of it, on the shared steps, which lack any traps or routes that this cycle's add. That deposit may then still be changing, by tenfold or more. What one reactant deposits otherwise is named at about that share, and etching is a net loss of the metal. Such rates assume an endless supply of gas. Self-limited growth needn't be saturated, since the cycle may clear the residues that stop a reactant by itself. A window is where growth is self-limited, the metal's share of the deposit is within 9 at.% of the film's, the precursor doesn't go on depositing with its residues, and no foreign solid is named. One is named only if it's favoured at the end of every dose (in unlimited growth, of the precursor's), among the elements and the incomplete set of compounds, nearly all binary, that were calculated. The face also has to hold over one atom a nm² of each of its foreign elements, even if only in whole ligands, so a solid may be favoured within a window too. Of several, the one that gains most for each of its atoms is named, though another may be more stable. All four functionals put every checked deposition from a halide, a carbonyl or RuO4 too far uphill, by about half of its enthalpy's mean size, so a lack of growth, or etching, may be false even where they agree.", "doubt": "The precursor's carbon has no sink in the model's main runs, so any that stays shuts the face, and limits the growth by assumption. A lack of deposition by the precursor alone, or a window's upper end, is therefore no sign that it's stable. In the other limit, if its carbon can also become graphite with no barrier, which may be too easy, the precursor alone first goes on depositing at 225 °C in rev-vdW-DF2. Only bare C atoms and chains become graphite, so any other fragments can jam the face, and delay that by over 100 K. RhO2 leaves as fast as its vapour pressure in the model allows at 350 to 400 °C in RPBE. That rate is an upper bound, and the pressure can be several powers of ten off, so any etching, onset or end of growth there is unsure. Up to 400 °C the film is etched as RhO2 in only some functionals (375 to 400 °C in RPBE), so that may be their error. At 375 °C that gas's vapour pressure is about 1e-17 Pa in rev-vdW-DF2, 1e-23 Pa in r²SCAN+rVV10, 1e-18 Pa in optB88-vdW and 1e-5 Pa in RPBE.", "rev-vdW-DF2": {"outcomes": {"50 °C": "no growth of Rh, with solid C favoured", "75 to 100 °C": "no growth of Rh", "125 to 650 °C": "self-limited growth"}, "°C": [100, 150, 200, 250, 300, 350, 400], "Rh in a cycle": [0.017, 0.52, 0.81, 0.81, 0.74, 0.66, 0.58], "Rh from the precursor alone, with no sink for its carbon": [0, 0, 0, 0, 0, 0, 0], "Rh from the precursor alone, if its residues can form solids, and its carbon graphite, with no barrier": [0, 0, 0.063, 1.3, 15, 120, 770], "C left in broken ligands by its first dose": [8.2, 8.8, 8.0, 7.2, 6.6, 5.9, 5.2], "at_100_°C_where_the_cycles_give_no_growth": {"left_on_each_nm2": {"O*": 3.2, "Rh(CH3C(O)CHC(CH2)O)(acac)*": 1.2, "H*": 0.15, "CH*": 0.076}, "most_limiting_step": "Rh(CH3C(O)CHC(CH2)O)(acac)* → Rh(acac)* + CH3C(O)CHC(CH2)O*, in the dose and purge of O2. Its barrier on the bare face is 1.29 eV. Made ten times faster both ways, it raises the growth a few cycles later from 0.017 to 0.13, the most of 30 tried that pile up no residue. Over the last 20 of 200 more cycles the mean growth is 0.13 with that haste, and 0.017 without."}}, "r²SCAN+rVV10": {"outcomes": {"50 °C": "no growth of Rh, with solid Rh2O3 favoured", "75 to 125 °C": "no growth of Rh", "150 to 650 °C": "self-limited growth"}, "°C": [100, 150, 200, 250, 300, 350, 400], "Rh in a cycle": [0, 0.21, 0.81, 0.82, 0.88, 0.85, 0.81], "Rh from the precursor alone, with no sink for its carbon": [0, 0.0091, 0, 0, 0, 0, 0], "Rh from the precursor alone, if its residues can form solids, and its carbon graphite, with no barrier": [0, 0.02, 0.038, 0.66, 7.9, 73, 460], "C left in broken ligands by its first dose": [8.3, 8.5, 11, 7.8, 7.9, 7.7, 7.3], "at_125_°C_where_the_cycles_give_no_growth": {"left_on_each_nm2": {"H*": 4.0, "O*": 2.8, "Rh(CH3C(O)CHC(CH2)O)(acac)*": 1.2, "CH*": 0.09}, "most_limiting_step": "Rh(CH3C(O)CHC(CH2)O)(acac)* → Rh(acac)* + CH3C(O)CHC(CH2)O*, in the dose and purge of O2. Its barrier on the bare face is 1.36 eV. Made ten times faster both ways, it raises the growth a few cycles later from 0.029 to 0.2, the most of 27 tried that pile up no residue. Over the last 20 of 200 more cycles the mean growth is 0.2 with that haste, and 0.029 without."}}, "optB88-vdW": {"outcomes": {"50 to 75 °C": "no growth of Rh, with solid C favoured", "100 °C": "no growth of Rh", "125 to 650 °C": "self-limited growth"}, "°C": [100, 150, 200, 250, 300, 350, 400], "Rh in a cycle": [0.044, 0.7, 0.84, 0.84, 0.79, 0.69, 0.58], "Rh from the precursor alone, with no sink for its carbon": [0.005, 0, 0, 0, 0, 0, 0], "Rh from the precursor alone, if its residues can form solids, and its carbon graphite, with no barrier": [0.0052, 0.014, 0.28, 5.0, 55, 430, 2500], "C left in broken ligands by its first dose": [8.8, 9.8, 8.0, 7.5, 7.0, 6.2, 5.3], "at_100_°C_where_the_cycles_give_no_growth": {"left_on_each_nm2": {"O*": 4.0, "Rh(CH3C(O)CHC(CH2)O)(acac)*": 1.2, "CH*": 0.099, "CO*": 0.068}, "most_limiting_step": "Rh(CH3C(O)CHC(CH2)O)(acac)* → Rh(acac)* + CH3C(O)CHC(CH2)O*, in the dose and purge of O2. Its barrier on the bare face is 1.26 eV. Made ten times faster both ways, it raises the growth a few cycles later from 0.044 to 0.28, the most of 40 tried that pile up no residue. Over the last 20 of 200 more cycles the mean growth is 0.28 with that haste, and 0.044 without."}}, "RPBE": {"outcomes": {"50 to 350 °C": "no growth of Rh", "375 to 650 °C": "etching"}, "°C": [100, 150, 200, 250, 300, 350, 400], "Rh in a cycle": [0, 0, 0, 0, 0, -0.073, -1.5], "Rh from the precursor alone, with no sink for its carbon": [0, 0, 0, 0, 0, 0, 0], "Rh from the precursor alone, if its residues can form solids, and its carbon graphite, with no barrier": [0, 0, 0, 0, 0, 0, 0], "C left in broken ligands by its first dose": [0, 0, 0, 0, 0, 0, 0], "at_350_°C_where_the_cycles_give_no_growth": {"left_on_each_nm2": {}}}, "rev-vdW-DF2, if every adsorbate crowds every other": {"50 to 100 °C": "no growth of Rh, with solid C favoured", "125 to 150 °C": "self-limited growth, with solid C favoured", "175 to 650 °C": "self-limited growth"}}, "one_simulated_cycle": {"about": "Cycle 3 of rev-vdW-DF2's simulation at 275 °C, on each nm². Only the largest amounts are given.", "doses": [{"dose": "Rh(acac)3", "gases_given_off_less_taken_up": {"H2(g)": 6.6, "CO(g)": 4.7, "Rh(acac)3(g)": -0.78, "CH2CO(g)": 0.028}, "left_after_its_purge": {"CH*": 2.5, "C*": 2.5, "CHC*": 0.64, "C2*": 0.4}}, {"dose": "O2", "gases_given_off_less_taken_up": {"O2(g)": -14, "CO2(g)": 7.0, "H2O(g)": 1.3, "H2(g)": 0.28}, "left_after_its_purge": {"O*": 13}}, {"dose": "H2", "gases_given_off_less_taken_up": {"H2(g)": -13, "H2O(g)": 13}, "left_after_its_purge": {}}]}, "simulated_window_up_to_400_°C": {"rev-vdW-DF2": "125 to 400 °C", "r²SCAN+rVV10": "150 to 400 °C", "optB88-vdW": "125 to 400 °C", "RPBE": "none", "agreement": "The functionals disagree on whether there is one.", "rev-vdW-DF2, if every adsorbate crowds every other": "175 to 400 °C", "rev-vdW-DF2, if the steps whose tops weren't found have no barrier": "125 to 400 °C", "what the precursor's own deposition leaves of each window if its carbon can also become graphite with no barrier": {"rev-vdW-DF2": "125 to 200 °C", "r²SCAN+rVV10": "150 to 225 °C", "optB88-vdW": "125 to 175 °C"}, "caveat": "Within rev-vdW-DF2's window, a long dose of the precursor by itself favours solid C. It might go on decomposing on that solid, which the model can't show, so a real window may end far lower.", "solids_within_a_cycle": "At 275 °C rev-vdW-DF2 favours solid C after Rh(acac)3, by 0.93 eV an atom; and RhO2 after O2, by 0.39 eV an atom. The model keeps such atoms on top, for another dose to remove, so a real film may be less pure, or that solid."}}